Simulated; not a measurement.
{"formula": "Lu2CAt2", "space_group": "P-3m1", "property": "effective masses", "method": {"name": "r²SCAN+rVV10 without spin–orbit coupling or phonons, as the bare bands' conductivity masses, averaged over each edge's carriers at 300 K", "program": "The DFT code and BoltzTraP2 26.3.1", "known_error": "In our tests on two lead chalcogenides, of whose gaps spin–orbit coupling takes much, masses without it were about four times the measured ones or more."}, "notes": ["A carrier's mass is the harmonic mean over directions.", "The distance to the next band is the least at one k-point, among the states within 0.1 eV of the edge.", "Spin–orbit coupling splits a degenerate valence top, and can make the holes' density-of-states mass lighter.", "The remaining notes are on the crystal's structure and ground state.", "Nearly all the compounds of At from which the hull is built are copies of like elements' compounds, so a missing competing phase is likelier than usual.", "Spin–orbit coupling, left out unless a result names it, is strong in At. In our r²SCAN tests it raised four astatides' formation energies by 0.2 eV per At atom, lowered KAtF₄'s by as much, and narrowed the astatides' gaps by up to 0.9 eV.", "With spin–orbit coupling a gap in r²SCAN+rVV10 is usually too narrow, so it needn't be nearer the real one than the gap without."], "caution": "Some of these results are doubtful; see the notes after them.", "values": {"electron_mass_mₑ": 0.47, "electron_masses_by_direction_mₑ": {"in the ab plane": 0.32, "along c": 5.2}, "electron_density_of_states_mass_mₑ": 2.0, "effective_density_of_conduction_states_at_300_K_per_cm3": 6.9e+19, "conduction_bottom_at": "M", "distance_to_the_next_conduction_band_eV": 2.93, "hole_mass_mₑ": 0.46, "hole_masses_by_direction_mₑ": {"in the ab plane": 0.34, "along c": 1.9}, "hole_density_of_states_mass_mₑ": 0.9, "effective_density_of_valence_states_at_300_K_per_cm3": 2.2e+19, "valence_top_at": "Γ", "distance_to_the_next_valence_band_eV": 0.0}, "structure": {"cell": {"a": 3.813, "c": 10.541}, "sites": [["Lu", "2d", "1/3", "2/3", 0.1176], ["C", "1a", 0, 0, 0], ["At", "2d", "1/3", "2/3", 0.6722]], "relaxed_in": "r²SCAN+rVV10", "starting_structure": "a guess, made by putting other elements into another crystal's structure, with its cell estimated from like compounds, by learned potentials and a fit to DFT's volumes"}, "ground_state": {"method": "r²SCAN+rVV10", "program": "dft", "energy_above_hull_meV_per_atom": 0, "magnetic_order": "none"}, "notes_on_the_results": {"notes": ["Spin–orbit coupling, which is left out, takes much of HSE06's gap, so the real masses may be far from these, and even several times lighter.", "Two bands meet at the valence top, to within 5 meV.", "With spin–orbit coupling HSE06 leaves little or no gap, so the real crystal may be a semimetal without these band edges.", "The remaining notes are on the crystal's structure and ground state.", "In r²SCAN+rVV10, a gap as narrow as this crystal's is often half the real one, or less.", "Spin–orbit coupling takes the ground state's density of states at the Fermi level from 0.00 to 0.15 per eV per atom."]}, "run_times": {"this_property": ["r²SCAN+rVV10 single point with band energies, 3 runs (5 atoms, 192 k-points): from 11 s (bands at 58 k-points) to 20 s (bands at 190 k-points) on 4 vCPUs (AMD EPYC), summing to 48 s.", "r²SCAN+rVV10 single point with band energies, 3 runs (5 atoms, 192 k-points): from 7 s (bands at 320 k-points) to 16 s (bands at 247 k-points) on 16 vCPUs, summing to 32 s.", "BoltzTraP2, band interpolation and Boltzmann transport (5 atoms, 3 bands, 590 irreducible k-points): 56 s on 4 vCPUs (AMD EPYC).", "Together these used 15 vCPU-minutes."]}}